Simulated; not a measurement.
{"formula": "Zn8Si", "space_group": "I4/mmm", "property": "optical response and colour of a metal", "method": {"name": "r²SCAN", "program": "dft", "known_error": "In our tests on 21 metals, its reflectance near 633 nm missed the measured one by 4 percentage points in the median, but by 19 to 28 in copper, TiN and AuAl₂, and in an earlier test by 38 in VN."}, "notes": ["The spectrum is that of independent particles, without local fields or spin–orbit coupling. The free electrons' damping isn't calculated, but taken as 0.1 eV. The transitions between bands are smeared by 0.1 eV, and their lifetimes, which would smooth peaks and dips, are left out.", "A reflectance is a flat surface's at normal incidence, and the colour is that of its mirror reflection in daylight. They and ε are means over polarisations. The film is free-standing and has that mean ε, and the sunlight is AM1.5G. The sphere is far smaller than the wavelength, and a value for a range is a mean over photon energy. The dip is the lowest clear local minimum from 390 to 750 nm, and its place is only rough.", "The lowest plasmon is taken as the first energy at which ε₁ rises through zero with an ε₂ under 2, or under 5 if that zero is sharp. The strongest peak of energy loss can lie far higher. Over 8 eV ε₁ often grazes zero, so the plasmon can be many eV wide, and another zero could have counted. Its energy hasn't been tested against measurement."], "values": {"unscreened_plasma_energy_of_free_electrons_eV": 10.35, "least_unscreened_plasma_energy_over_polarisations_eV": 10.13, "polarisation_of_plasmon_and_onset": "none, as they are those of the mean ε", "lowest_plasmon_eV": 13.18, "interband_onset_eV": null, "reflectance_percent": {"450 nm": 77, "550 nm": 82, "633 nm": 89, "650 nm": 90}, "permittivity_at_633_nm": {"ε1": -32, "ε2": 12}, "dip_in_reflectance": {"wavelength_nm": 460, "reflectance_percent": 77}, "interband_ε2": {"0.5 eV": 144, "0.75 eV": 72, "1 eV": 40, "1.25 eV": 24, "1.5 eV": 15, "2 eV": 11, "3 eV": 12, "5 eV": 1.9}, "plasmonic_quality_−ε1/ε2_at_633_nm": 2.6, "colour_CIELAB": {"L*": 93, "a*": 2, "b*": 4, "C*": 4}, "sunlight_absorbed_by_an_opaque_piece_percent": 11, "daylight_through_a_10_nm_film_percent": 17, "width_of_hyperbolic_range_eV": 0.0, "absorption_of_a_small_sphere_in_water_um2_per_um3": {"400 to 700 nm": 6.4, "700 to 1350 nm": 0.61}, "mean_interband_ε2_from_800_to_2500_nm": 51}, "structure": {"cell": {"a": 8.24, "c": 3.837}, "sites": [["Zn", "8h", 0.3328, 0.3328, 0], ["Zn", "8i", 0.3349, 0, 0], ["Si", "2a", 0, 0, 0]], "relaxed_in": "r²SCAN", "starting_structure": "a calculated one from the Alexandria database"}, "ground_state": {"method": "r²SCAN", "program": "dft", "energy_above_hull_meV_per_atom": 114, "magnetic_order": "none"}, "notes_on_the_results": {"notes": ["The free electrons' plasma energy is 10.35 eV (10.1 across c and 10.8 along c). With the transitions between bands, the lowest plasmon lies at 13.18 eV, where the mean ε₁ rises through zero and ε₂, with the free electrons' part, is 0.71.", "Up to 8 eV, the mean ε₂ of the transitions between bands has a local peak of 15 at 2.8 eV. It is already over 1 at 0.3 eV, the lowest energy that is looked at, so no onset is given. A clear window, in which it stays under 1 just above the plasmon, is looked for only where the plasmon lies under 5 eV.", "The absorption of a small sphere of it in water has no strong, clear peak between 0.5 and 5 eV, but rises to 53 μm² per μm³ by 5 eV. The sphere's plasmon needs ε₁ near −3.5 and a small ε₂."]}, "run_times": {"this_property": ["r²SCAN single point with independent-particle optics (9 atoms, 648 k-points, 94 bands, k·p interpolation between the k-points): 70 s on 4 vCPUs (Intel Xeon)."]}}